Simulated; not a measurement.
{"formula": "Fe7Ir", "space_group": "P4/mmm", "property": "surface energy and work function", "of": {"face": "(1 0 0)", "terminations": ["4 Fe, with Fe3Ir at 2.05 Å beneath it as cut", "Fe3Ir, with 4 Fe at 2.05 Å beneath it as cut"]}, "method": {"name": "r²SCAN on a slab", "program": "dft", "known_error": "In our r²SCAN tests on four faces of Fe and Ni, work functions were 0.25 to 1.0 eV too low, and Fe's mean surface energy matched measurement; other magnets' are untested."}, "notes": ["The slab was started in the crystal's magnetic order, and no other was tried at the face.", "The surface stress is rough: in our test on one face of a metal, it went from 0.8 to 1.9 N/m with the mesh and the thickness.", "The moments are sizes, for each element's outermost atoms, however deep those lie. Each is within a sphere whose radius is about 0.4 of its atom's shortest bond, so a change in that bond at the face changes the value by that alone.", "The cut breaks 50.4 Fe–Fe (2.49 to 2.90 Å) and 16.8 Fe–Ir (2.53 to 2.90 Å) bonds per nm², for the two new faces together.", "The slab's two sides differ, so its energy and stress are their means, and any pair of numbers is in the order of the terminations.", "The slab is bare and stoichiometric. A learned potential (PET-OMat) chose its cut and starting positions, from which r²SCAN relaxed it, with its middle held. A reconstruction may have been missed, and no other thickness was tried.", "The values leave out spin–orbit coupling.", "The remaining notes are on the crystal's structure and ground state.", "The magnetic orders were compared without spin–orbit coupling, which is strong on Ir, and can change which is lowest.", "r²SCAN can give a metal moments that are too large, or that the real one lacks, and can choose the wrong order."], "structure": {"cell": {"a": 4.107, "c": 5.793}, "sites": [["Fe", "1a", 0, 0, 0], ["Fe", "1b", 0, 0, 0.5], ["Fe", "1c", 0.5, 0.5, 0], ["Fe", "4i", 0, 0.5, 0.2444], ["Ir", "1d", 0.5, 0.5, 0.5]], "relaxed_in": "r²SCAN", "starting_structure": "a calculated one from the Open Quantum Materials Database", "slab": {"atoms": 24, "thickness_A": 12.3, "surface_cell": {"a": 4.11, "b": 5.79, "gamma": 90.0}}}, "values": {"mean_surface_energy_J_per_m2": 2.53, "work_function_eV": [4.79, 4.93], "mean_tensile_surface_stress_averaged_over_directions_N_per_m": 2.0, "outer_atoms_move_out_from_slab_middle_A": [{"Fe": -0.03}, {"Fe": 0.01, "Ir": -0.06}], "moment_within_spheres_of_topmost_atoms_μB": [{"Fe": 3.01, "Ir": 0.75}, {"Fe": 3.05, "Ir": 0.77}], "their_moment_within_spheres_in_the_crystal_μB": [{"Fe": 2.88, "Ir": 0.73}, {"Fe": 2.87, "Ir": 0.73}]}, "ground_state": {"method": "r²SCAN", "program": "dft", "energy_above_hull_meV_per_atom": 0, "magnetic_order": "ferromagnetic"}, "run_times": {"this_property": ["The learned potential PET-OMat, first guess at the structure, which DFT may not use (8 atoms): 8 s on 4 vCPUs (AMD EPYC).", "The learned potential PET-OMat, screening and relaxations of candidate slabs, 3 runs (at most 96 atoms): from 38 s (1 face) to 2.7 min (13 faces) on 16 vCPUs (AMD EPYC), summing to 4.1 min.", "r²SCAN relaxation in a fixed cell, 5 runs (spin-polarised, cell with vacuum): from 39 s (16 atoms, 81 k-points, 4 steps) to 8.5 min (64 atoms, 30 k-points, 5 steps) on 16 vCPUs (Intel Xeon), summing to 19 min.", "r²SCAN single point, 10 runs (spin-polarised): from 22 s (8 atoms, 2,352 k-points) to 13 min (64 atoms, 56 k-points, cell with vacuum) on 16 vCPUs (Intel Xeon), summing to 32 min.", "Together these used 15 vCPU-hours.", "These runs were for 5 cuts of its faces together."]}}